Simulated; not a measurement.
{"formula": "NaEuTi2O6", "space_group": "Pmn2_1", "property": "orbital make-up of the electronic states", "method": {"name": "r²SCAN, with Löwdin's projections of the states", "program": "our DFT code", "known_error": "In our tests on 61 crystals, our DFT code and VASP agreed within 0.05 eV on a centre and 1 point on a share nine times in ten, but another choice of orbitals often changes a share by 10 to 60% of itself, and typically moves a centre by 0.1 eV, or by 0.3 for an early metal's d and 0.7 for a metal's p."}, "notes": ["Our DFT code projects the states on free atoms' orbitals, made orthogonal by Löwdin's method, and our own script averages over energy, so counts and shares are approximate.", "A shell's centre is the mean energy of the middle 80% of its filled states, over all its element's atoms, and its marks are the means around their 10% and 90% points. Its count includes its share of the bonds, so a formally empty shell has one too.", "What a shell has below the lowest energy that is counted, as in the 2s bands of N, O and F, is left out, so its count can be short.", "Energies are from the valence-band top, and states are counted down to −12 eV. A shell may have gaps between its marks, so its centre is a mean and needn't be a level. Weight in a distant band can pull a mark far out, and the centre too.", "The shares of the highest filled and the lowest empty state are means over any states that are degenerate with them. Those within 0.3 eV can differ, since a flatter band nearby can outweigh that state.", "The rest of the states lies in shells that aren't named, such as most elements' outer s, or in no orbital, as between the atoms. Most metals' empty p shells aren't projected on, so their neighbours' counts and shares take in part of that weight.", "The d shell of Eu is wide enough to take in part of the neighbours' states, so its weight in the filled states can be too high.", "These states are calculated without spin–orbit coupling, which would split Eu 4f.", "The remaining notes are on the crystal's structure and ground state.", "r²SCAN puts Eu's filled 4f levels too high, which narrows the gap of a compound of divalent Eu or closes it, and its volume can be 5% too small. It also binds trivalent Eu too weakly, by about 0.6 eV for each Eu atom beyond its usual error, in our test against measurement.", "Beside the open 4f shell of trivalent Ce, Eu or Yb, the gap in r²SCAN usually opens at the 4f levels, and was 4 to 8 times too narrow in our tests on five oxides.", "r²SCAN can choose the wrong magnetic order, or give one to a crystal that really has none."], "caution": "The crystal's structure or ground state is in some doubt; see the notes after the results.", "values": {"filled_shells": {"Eu 5d": {"electrons_per_atom": 1.1, "centre_eV": -2.94, "lower_mark_eV": -4.2, "upper_mark_eV": -1.1}, "Eu 4f": {"electrons_per_atom": 6.2, "centre_eV": -0.9, "lower_mark_eV": -1.7, "upper_mark_eV": -0.2}, "Ti 3d": {"electrons_per_atom": 2.0, "centre_eV": -3.25, "lower_mark_eV": -4.3, "upper_mark_eV": -1.4}, "O 2p": {"electrons_per_atom": 4.9, "centre_eV": -2.24, "lower_mark_eV": -4.1, "upper_mark_eV": -0.5}}, "shares_within_0.3_eV_of_the_valence_band_top_percent": {"O 2p": 52, "Eu 4f": 44, "Ti 3d": 1, "Eu 5d": 1, "the rest": 2}, "shares_within_0.3_eV_of_the_conduction_band_bottom_percent": {"Eu 4f": 81, "O 2p": 16, "Ti 3d": 1, "Eu 5d": 1, "the rest": 1}, "shares_of_the_highest_filled_state_percent": {"Eu 4f": 53, "O 2p": 42, "Eu 5d": 2, "Ti 3d": 1, "the rest": 2}, "shares_of_the_lowest_empty_state_percent": {"Eu 4f": 87, "O 2p": 10, "Ti 3d": 1, "the rest": 1}, "other_spins_edge_below_the_valence_band_top_eV": 0.22, "other_spins_edge_above_the_conduction_band_bottom_eV": 2.11, "top_and_bottom_have_opposite_spins": false}, "structure": {"cell": {"a": 7.655, "b": 5.451, "c": 5.353}, "sites": [["Na", "2a", 0, 0.2239, 0], ["Eu", "2a", 0, 0.7001, 0.496], ["Ti", "4b", 0.2477, 0.2394, 0.4898], ["O", "2a", 0, 0.2655, 0.5651], ["O", "2a", 0, 0.7701, 0.925], ["O", "4b", 0.2102, 0.9476, 0.3058], ["O", "4b", 0.2196, 0.4571, 0.2149]], "relaxed_in": "r²SCAN", "starting_structure": "a calculated one from the Alexandria database"}, "ground_state": {"method": "r²SCAN", "program": "our DFT code", "energy_above_hull_meV_per_atom": 25, "magnetic_order": "ferromagnetic"}, "notes_on_the_results": {"notes": ["The remaining notes are on the crystal's structure and ground state.", "The crystal lies 25 meV per atom above another structure of this formula, one from our own calculations in space group Pmc2_1.", "Its Eu has a moment of about 6 μB, which marks it as trivalent, or nearly so. The real trivalent ion has no moment in its ground state, since its orbital moment, which is left out here, cancels its spin. r²SCAN also puts its one empty majority-spin 4f level at or just above the Fermi level, which closes any real gap or makes it far too narrow."]}, "run_times": {"this_property": ["Our DFT code, r²SCAN single point with density of states (20 atoms, 144 k-points, 880-point k-mesh for the density of states, spin-polarised): 1.8 min on 16 vCPUs (AMD EPYC)."]}}